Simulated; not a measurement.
{"formula": "Li3Y3USe8", "space_group": "R-3m", "property": "magnetic ordering temperature, exchange couplings and magnons", "method": {"name": "r²SCAN linear response, with a classical Monte Carlo", "program": "The DFT code and UppASD 6.0.2", "known_error": "Our tests had too few crystals with such spins to give its error."}, "notes": ["The spins are turned slightly, with all the electrons free to relax, and the energy is mapped on E = −Σ J e·e over pairs of unit vectors, so a positive J favours parallel spins.", "The response is on a k-mesh of 40 points, with 312 empty bands and a smearing of 0.05 eV.", "The Curie–Weiss temperature is much rougher than an ordering temperature, and can have the wrong sign where couplings compete.", "With the same couplings, quantum spins S would have mean-field and Curie–Weiss temperatures (S + 1)/S times as large as these classical ones.", "The remaining notes are on the crystal's structure and ground state.", "A partly filled 5f shell has several states in r²SCAN, and a calculation can end in one that is up to 0.1 eV per atom above the lowest, with another gap and another ranking of the magnetic orders.", "The ground state's moments on uranium are the spins alone, without the orbital moments that spin–orbit coupling brings. The real moments on uranium, and their order, may be quite different, or they may vanish.", "r²SCAN puts the filled 5f levels of uranium too high and the empty ones too low, so the real gap may be much wider than r²SCAN's.", "With spin–orbit coupling a gap in r²SCAN+rVV10 is usually too narrow, so it needn't be nearer the real one than the gap without.", "r²SCAN+rVV10 can choose the wrong magnetic order, or give one to a crystal that really has none."], "caution": "Some of these results are doubtful; see the notes after them.", "structure": {"cell": {"a": 8.155, "c": 19.202}, "sites": [["Li", "9d", 0.5, 0, 0.5], ["Y", "9e", 0.5, 0, 0], ["U", "3a", 0, 0, 0], ["Se", "6c", 0, 0, 0.2487], ["Se", "18h", 0.1657, 0.8343, 0.0835]], "relaxed_in": "r²SCAN+rVV10", "starting_structure": "a calculated one from the Alexandria database"}, "values": {"neel_temperature_K": null}, "ground_state": {"method": "r²SCAN+rVV10", "program": "dft", "energy_above_hull_meV_per_atom": 22, "magnetic_order": "antiferromagnetic"}, "notes_on_the_results": {"notes": ["These values belong to the calculated collinear order, which may well not be the real one, and another order would have others. With no atom moved, an order that alternates from cell to cell lies 1 meV per U lower than the order that the search found.", "Because of the f moments of U, none of the figures below is given as a value.", "In this calculation it is an insulator. Its spins are U 2.01 μB, with what they induce around them. Spin–orbit coupling is left out, and the functional describes the f moments of U badly, so what follows may be far from the truth.", "The chief couplings in meV, each with the first atom's number of such neighbours and how their spins lie: U–U −0.16 (4 at 7.95 Å, half opposed), −0.04 (2 at 7.95 Å, parallel), +0.42 (6 at 8.15 Å, 67% opposed).", "All of one atom's couplings add up to: U −0.57 meV. In such a sum each counts as positive where it favours this order. The model fades them out between 7 and 14 Å, and each sum is of the faded ones, though the chief couplings are given whole. Pairs that the crystal's symmetry relates have different couplings in this order, which no Heisenberg model on a rigid lattice would give. The couplings are therefore averaged, and then add up to: U −1.01 meV. In the model, parallel spins lie 1.3 meV per spin below this order, with the structure held.", "Cooled in UppASD, the model ends in another collinear order, 2.0 meV per spin below this order. In that state the U–U pairs at 7.95 Å that are parallel in this order have a mean cosine of −1.00, and the U–U pairs at 8.15 Å that are opposed in this order have a mean cosine of +1.00. That is for the averaged couplings. With those that were calculated, a small turn lowers this order's energy markedly, so a canted state or another order may lie lower.", "In a classical Monte Carlo (UppASD) the cooled state orders at 8.8 K, against 12 K in mean field. That state isn't the collinear order that was calculated. Couplings from small turns may not hold so far from the calculated order, so they suggest only that turning some spins would lower it. The Curie–Weiss temperature is +6.5 K for these classical spins.", "In our tests this response put near neighbours' couplings up to about 4 meV too far in favour of the order that it started from. With couplings as weak as these, that can decide whether the order is stable, and raise its temperature and its magnons' energies and speeds.", "The remaining notes are on the crystal's structure and ground state.", "A distortion to a lower symmetry shifts atoms by up to 0.02 Å, which is averaged out in the structure that is given.", "The ground state's band edges weren't searched for again with spin–orbit coupling, so its gap with that may be too wide."]}, "run_times": {"this_property": ["r²SCAN single point (30 atoms, 24 k-points, spin-polarised, light settings): 57 s on 16 vCPUs (Intel Xeon).", "r²SCAN single point with exchange couplings (30 atoms, 40 k-points, spin-polarised): 23 min on 32 vCPUs (Intel Xeon).", "UppASD, classical Heisenberg Monte Carlo temperature scan with the model's ground state (2 spins and 28 couplings per cell, supercells of some thousands of spins): 22 s on 16 vCPUs (Intel Xeon).", "Together these used 13 vCPU-hours."]}}